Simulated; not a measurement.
{"formula": "K2HfH6", "space_group": "P-62m", "property": "point defect", "of": {"defect": "Na on K's site"}, "method": {"name": "HSE06 supercell at one k-point, with the atoms held where r²SCAN left them after a search in PBEsol, and corrected for its size", "program": "VASP 6.6.1, with our DFT code for the band gap and the permittivities, and pydefect 0.10.1 for the correction"}, "notes": ["Charges from +2 to −2 were calculated, in a supercell of 81 atoms whose images lie 9.8 Å apart. There, at one mean-value k-point, away from Γ, VASP relaxed 17 defect structures with PBEsol, and then, with r²SCAN, the best at each charge that the defect held. A relaxation stops, often at its first step in the second functional, once it is predicted to gain under 4 meV more in the first or 8 meV in the second, and that gain is counted. One that runs out of steps may have up to 50 meV left. The size correction (after Kumagai and Oba) uses a static permittivity of 5.9 to 8.9 by axis.", "An electron that might trap itself beside it wasn't sought. This Na has no valence electron left to give once the defect's charge is 0, so at +2 the further holes are on the host's atoms. Only the nearest neighbours are listed, so longer bonds may be left out.", "The remaining notes are on the crystal's structure and ground state.", "The gap in r²SCAN is typically 20 to 30% too narrow, by our tests."], "caution": "Some of these results are doubtful; see the notes after them.", "structure": {"cell": {"a": 6.318, "c": 3.257}, "sites": [["K", "2c", "1/3", "2/3", 0], ["Hf", "1b", 0, 0, 0.5], ["H", "3f", 0.1972, 0, 0], ["H", "3g", 0.6916, 0, 0.5]], "relaxed_in": "r²SCAN", "starting_structure": "a guess, made by putting other elements into another crystal's structure, and relaxing or resizing it with learned potentials"}, "values": {"host_band_gap_eV": 4.88, "stable_charges": [2, 0], "transition_levels": [{"charges": "+2/0", "above_valence_band_eV": 1.23, "below_conduction_band_eV": 3.66}]}, "ground_state": {"method": "r²SCAN", "program": "our DFT code", "energy_above_hull_meV_per_atom": 0, "magnetic_order": "none"}, "notes_on_the_results": {"notes": ["VASP then ran HSE06 on five of the defect's structures and on the perfect cell, with the atoms held. Those are the states that were stable in r²SCAN or might become so, and the hybrid hasn't tested any other charge. The valence-band top is the perfect cell's highest level, moved by r²SCAN's step from its k-point to the true top, and the gap of 4.9 eV is HSE06's by our DFT code. These values leave out spin–orbit coupling, which narrows the ground state's gap by 0.10 eV.", "As the Fermi level rises through the gap, the defect's charge goes from +2 to 0. (+2/0) lies 1.23 eV above the valence-band top and 3.66 eV below the conduction-band bottom. It takes more than one electron at once (negative U), and there the charge +1 lies 0.41 eV higher. No negative state was found to be stable in the gap (though the crossing (0/−1) lies only 0.07 eV inside the conduction band).", "Counting from the valence-band top, the study from r²SCAN's energies, in the same gap, has (+2/0) at 1.18 eV.", "At a charge of 0, it has 9 H at 2.57 to 2.67 Å, where K had 9 H at 2.64 to 2.73 Å. At a charge of +2, it has 6 H at 2.24 to 2.66 Å, where K had 9 H at 2.64 to 2.73 Å (of which 3 H are now 2.98 to 3.39 Å away), and lies 0.6 Å off the site, and one H atom has moved 2.1 Å off its site, and two H have formed a bond of 0.81 Å.", "At a charge of +2, HSE06 leaves a force of 0.8 eV/Å, net of any in the perfect cell, on an atom, so that state might gain up to some tenths of an eV by relaxing.", "In the study in r²SCAN, but for the move of the valence-band top to HSE06's, the last hole at a charge of +2 is bound hardly more deeply, if at all, than one that traps itself in the perfect crystal, which gains 0.85 eV with its self-interaction avoided. So it may belong or pass to the host, and that charge may not be stable. HSE06 often makes so wide a gap too narrow, by a few tenths of an eV or, in the widest, by over 2 eV, so levels may lie further from one edge or both than is given, and one just inside the true gap may be missed."], "on_the_method": {"known_error": "This sort of defect wasn't checked systematically, but donors' levels deeper than 0.1 eV were 0.3 eV from measured ones on average, and anion vacancies' 0.5 eV."}}, "run_times": {"this_property": ["Our DFT code, r²SCAN single point (9 atoms, 112 k-points): 7 s on 4 vCPUs (Intel Xeon).", "Our DFT code, HSE06 single point with band energies (9 atoms, 54 k-points, bands at 4 k-points): 17 s on 16 vCPUs (Intel Xeon).", "Our DFT code, r²SCAN single point with band energies (9 atoms, 225 k-points, bands at 4 k-points): 13 s on 4 vCPUs (Intel Xeon).", "Our DFT code, r²SCAN DFPT Γ-point phonons, permittivity and Born charges with their ground state (9 atoms, 112 k-points, further k-points of its own for the field's response): 12 s on 16 vCPUs (Intel Xeon).", "pydefect, finite-size charge corrections, 31 runs: 2 to 5 s each on 4 vCPUs, summing to 79 s.", "Its runs, timed or not, include those on the perfect crystal, and the semilocal search for the defect's structures."]}}